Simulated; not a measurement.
{"formula": "Y2FeGa8", "space_group": "P4/mmm", "property": "electric field gradients and quadrupole couplings", "method": {"name": "r²SCAN", "program": "dft", "known_error": "In our tests on 74 crystals, none a known magnet or with a U, 83 quadrupole couplings lay typically 10% from the measured ones, but small ones can be far off, and in four salts with nearly degenerate d orbitals Fe's Mössbauer splittings were mostly 1.6 to 3 times too large."}, "notes": ["The gradients are for atoms at rest. Vzz is the tensor's principal value of largest size. A coupling is the size of eQVzz/h, for the isotope's tabulated quadrupole moment Q (Stone, IAEA, INDC(NDS)-0833, 2021). A site's number counts its element's sites in the structure's order.", "The gradients are those of the magnetic state, whose order, uneven filling of the orbitals or slight distortion can give a site a gradient or an asymmetry that the structure's symmetry forbids. Where it makes a site's atoms differ, the largest is given. An NQR line leaves out the hyperfine field of that order, which would split it.", "The remaining notes are on the crystal's structure and ground state.", "r²SCAN puts the magnetic metals Cr, Fe and Co too low in energy beside many of their compounds, so one that has been made can seem unstable, most of all where that element is among its competing phases.", "r²SCAN can give a metal moments that are too large, or that the real one lacks, and can choose the wrong order."], "caution": "Some of these results are doubtful; see the notes after them.", "structure": {"cell": {"a": 4.222, "c": 11.124}, "sites": [["Y", "2g", 0, 0, 0.3074], ["Fe", "1a", 0, 0, 0], ["Ga", "2e", 0, 0.5, 0.5], ["Ga", "2h", 0.5, 0.5, 0.3058], ["Ga", "4i", 0, 0.5, 0.1168]], "relaxed_in": "r²SCAN", "starting_structure": "a calculated one from the Alexandria database"}, "values": {"sites": {"Y": {"Vzz_1e21_V_per_m2": -0.28, "asymmetry": 0.0}, "Fe": {"Vzz_1e21_V_per_m2": 0.97, "asymmetry": 0.0}, "Ga1": {"Vzz_1e21_V_per_m2": 7.07, "asymmetry": 0.01, "Vzz_axis": "at right angles to c", "isotope": "69Ga", "quadrupole_coupling_size_MHz": 29.2, "highest_NQR_line_MHz": 14.6}, "Ga2": {"Vzz_1e21_V_per_m2": 6.74, "asymmetry": 0.0, "Vzz_axis": "along c", "isotope": "69Ga", "quadrupole_coupling_size_MHz": 27.9, "highest_NQR_line_MHz": 13.9}, "Ga3": {"Vzz_1e21_V_per_m2": 12.1, "asymmetry": 0.41, "Vzz_axis": "at right angles to c", "isotope": "69Ga", "quadrupole_coupling_size_MHz": 50.0, "highest_NQR_line_MHz": 25.7}}}, "ground_state": {"method": "r²SCAN", "program": "dft", "energy_above_hull_meV_per_atom": 30, "magnetic_order": "antiferromagnetic"}, "notes_on_the_results": {"notes": ["By Löwdin's projections, Ga1's p orbital along the axis of Vzz holds 0.55 electrons, and the two across it 0.72 each on average; Ga2's p orbital along the axis of Vzz holds 0.58 electrons, and the two across it 0.72 each on average; Ga3's p orbital along the axis of Vzz holds 0.54 electrons, and the two across it 0.78 each on average. These counts move charge from anions to cations, so they compare only between sites with like neighbours, and to about 0.03 electron. In our tests such counts followed large changes of a gradient, but not always those of about 10%.", "At Y and Fe, a coarser mesh of k-points may change the gradient by up to a quarter, or by 0.04 × 10²¹ V/m² where it is small."]}, "run_times": {"this_property": ["r²SCAN single point with electric field gradients, 2 runs (22 atoms, spin-polarised): 63 s (243 k-points) and 94 s (512 k-points) on 16 vCPUs (AMD EPYC).", "r²SCAN single point (22 atoms, 243 k-points, spin-polarised): 62 s on 16 vCPUs (AMD EPYC).", "Together these used 58 vCPU-minutes."]}}